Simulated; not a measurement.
{"material": "Fd-3m PrMg₂(110) on Pm-3m HoMg(110)", "family": "joints between two conductors", "design": {"substrate": "HoMg", "film": "PrMg2", "fit": 1}, "method": "One abrupt interface between two stoichiometric slabs in vacuum, at 0 K, with the film strained to the substrate. Indices are on the axes of each space group's standard setting. Each crystal was relaxed beforehand in r²SCAN+rVV10 in VASP. The learned potential PET-MAD ranked its faces and endings, and with D3 chose the arrangement, and but for magnetic metals and some other magnets set the film's thinning and inner displacements and each slab's far face, which DFT holds as they are. r²SCAN+rVV10 in our DFT code (PAW, 480 eV, dipole correction) relaxed up to 6 Å on each side of the interface, and the same atoms of each slab alone, for up to three pairs of endings. The values are those of the pair with the highest work of separation less the cost of its two cuts, which is the potential's less what the bare slabs gain in DFT.", "check_against_measurements": {"summary": "The works were compared with published values for 30 pairs. The 6 pairs of solid elements, whose values rest on estimated surface energies, were 0.27 J/m² off (root mean square), but the 24 of a metal on a carbide, nitride or boride, mostly measured as liquid drops and then raised by 28% (the median by which the solid metals' calculated surface energies exceed their liquids' measured surface tensions), were 1.3 J/m² too high on average, and their differences hardly beat predicting none (1.15 against 1.26 J/m²). The work functions of 41 faces, nearly all of elements, were 0.31 eV off, and 0.11 eV too low on average. Works between other compounds, and the distance, are unchecked. About a fifth of the library was added after this comparison: most of its magnets, ordered alloys and semimetals, every crystal of over 24 atoms, and those with Pr, Nd or a noble gas.", "properties": {"work of separation": {"bar": "missed, with an error in a change of 1.18 J/m², against a bar of 0.45 and 1.44 for predicting no change", "least_change_taken_as_resolved": "1.45 J/m²"}, "contact potential": {"bar": "missed, with an error in a change of 0.41 eV, against a bar of 0.30 and 0.82 for predicting no change", "least_change_taken_as_resolved": "0.45 eV"}}}, "known_limit": "Where our DFT code holds a lanthanide's 4f shell in the core, it uses pslibrary's PAW files with an added f projector. That projector was set by agreement with VASP, so a repeat in VASP isn't wholly independent.", "warnings": ["The 4f electrons of Pr and Ho are held in the core, as for a trivalent atom, by pslibrary's PAW files with an added f projector that was set by agreement with VASP.", "Nothing tests how far the two crystals would react in time, or whether this interface could be grown. Other faces, endings or oxygen contents can give very different values."], "substrate": {"formula": "HoMg", "space_group": "Pm-3m", "lattice_lengths_A": [3.764, 3.764, 3.764], "face": "(110)", "cells_in_the_ending": 1, "outer_planes_before_relaxing": "HoMg, HoMg at 2.7 Å", "on_the_relaxed_bare_face": "each element's outermost atom lies at a depth of 0.0 Å for Mg and 0.3 Å for Ho", "bare_work_function_eV": 3.8}, "film": {"formula": "PrMg2", "space_group": "Fd-3m", "lattice_lengths_A": [8.689, 8.689, 8.689], "face": "(110)", "cells_in_the_ending": 1, "outer_planes_before_relaxing": "Pr₂Mg₂, Mg₂ at 1.5 Å", "on_the_relaxed_bare_face": "each element's outermost atom lies at a depth of 0.0 Å for Mg and 0.1 Å for Pr", "note": "The lattice lengths are the unstrained crystal's, and the bare levels the strained film's.", "bare_work_function_eV": 3.24}, "fit": "3 cells of PrMg₂(110) on 8 of HoMg(110), with [1-1-2] along [1-10], in 160.3 Å² and 152 atoms; the film is strained by +0.0% and +0.0% in the plane and +0.1% along its normal", "values": {"work_of_separation_J_per_m2": 1.79, "shortest_distance_across_A": 3.02, "contact_potential_eV": -0.56}, "standard_errors": {"work_of_separation_J_per_m2": 0.04, "contact_potential_eV": 0.2, "shortest_distance_across_A": 0.08}, "definitions": {"work_of_separation_J_per_m2": "The energy to part the interface into two relaxed slabs, with the film still strained.", "shortest_distance_across_A": "The shortest distance between an atom of the substrate and one of the film.", "contact_potential_eV": "The film's work function less the substrate's, on the bare faces that join.", "standard_errors": "Rough allowances for tied endings, a field in a slab, charge in r²SCAN's bands or a semimetal's gap on the k-mesh. They aren't statistical, and leave out the method's own error."}, "search": ["the learned potential PET-MAD, with D3's dispersion, relaxed 30 placings of 3 pairs of endings, and has a work of separation of 1.74 J/m² for this one", "HoMg ends, before relaxing and in one cell of its face, in HoMg, HoMg at 2.7 Å", "PrMg₂ ends, before relaxing and in one cell of its face, in Pr₂Mg₂, Mg₂ at 1.5 Å", "the potential has no spin, and was given Y in place of Ho and La in place of Pr"], "other_endings": ["in the same DFT with PrMg₂ ending in Mg₂, Pr₂Mg₂ at 1.5 Å, which ranks 0.08 J/m² behind: contact potential −0.15 eV and work of separation 1.71 J/m², with a bare work function of 3.64 eV for PrMg₂ and Mg–Mg nearest across (its joined cell's furthest atom, of Mg, moved 0.60 Å)", "in the same DFT with PrMg₂ ending in Mg, Pr₂Mg₂ at 1.5 Å (the cut goes through a plane of Mg₂, and leaves it partly filled, with Mg), which ranks 0.11 J/m² behind: contact potential −0.23 eV and work of separation 1.68 J/m², with a bare work function of 3.57 eV for PrMg₂ and Mg–Mg nearest across (its joined cell's furthest atom, of Mg, moved 1.35 Å; less sure, for a rearranged joined cell)", "another pair of endings ties with the first, in this ranking or in the potential's alone, so its values could have come first"], "bonding": "shortest distance across 3.02 Å (Mg–Mg, the film's atom first); contacts within 1.17 times their covalent radii and 0.7 Å of both atoms' shortest: Mg–Mg 2.5 per nm² at 3.02–3.04 Å, Pr–Ho 3.7 per nm² at 3.14–3.59 Å, Pr–Mg 5.0 per nm² at 3.15–3.76 Å, Mg–Ho 6.2 per nm² at 3.28–3.79 Å", "structure": {"cell_A": [[0.0, 10.645, 0.0], [-15.055, 0.0, 0.0], [0.0, 0.0, 38.4]], "symbols": "Ho Mg Ho Mg Ho Mg Ho Mg Ho Mg Ho Mg Ho Mg Ho Mg Ho Mg Ho Mg Ho Mg Ho Mg Ho Mg Ho Mg Ho Mg Ho Mg Ho Mg Ho Mg Ho Mg Ho Mg Ho Mg Ho Mg Ho Mg Ho Mg Ho Mg Ho Mg Ho Mg Ho Mg Ho Mg Ho Mg Ho Mg Ho Mg Ho Mg Ho Mg Ho Mg Ho Mg Ho Mg Ho Mg Ho Mg Ho Mg Mg Mg Pr Pr Mg Mg Mg Mg Pr Pr Mg Mg Mg Mg Pr Pr Mg Mg Mg Mg Pr Pr Mg Mg Mg Mg Pr Pr Mg Mg Mg Mg Pr Pr Mg Mg Mg Mg Pr Pr Mg Mg Mg Mg Pr Pr Mg Mg Mg Mg Pr Pr Mg Mg Mg Mg Pr Pr Mg Mg Mg Mg Pr Pr Mg Mg Mg Mg Pr Pr Mg Mg", "substrate_atoms": 80, "positions_from_the_learned_potential_A": [[-11.29, 10.63, 7.31], [-9.41, 2.65, 7.16], [-11.3, 2.66, 9.84], [-9.41, 10.65, 9.93], [-11.29, 0.0, 12.57], [-9.41, 2.66, 12.57], [-11.22, 2.68, 15.28], [-9.46, 0.0, 15.31], [-11.18, 0.24, 18.35], [-9.19, 2.83, 18.0], [-11.29, 5.31, 7.31], [-9.41, 7.97, 7.16], [-11.3, 7.98, 9.84], [-9.41, 5.32, 9.93], [-11.29, 5.32, 12.57], [-9.41, 7.98, 12.57], [-11.3, 7.99, 15.21], [-9.43, 5.36, 15.21], [-11.2, 5.35, 18.0], [-9.57, 8.05, 17.87], [-7.53, 10.63, 7.31], [-5.65, 2.65, 7.16], [-7.53, 2.66, 9.84], [-5.65, 10.65, 9.93], [-7.53, 0.0, 12.57], [-5.65, 2.66, 12.57], [-7.47, 2.68, 15.32], [-5.64, 0.01, 15.11], [-7.46, 10.62, 17.81], [-5.71, 2.75, 18.65], [-7.53, 5.31, 7.31], [-5.65, 7.97, 7.16], [-7.53, 7.98, 9.84], [-5.65, 5.32, 9.93], [-7.53, 5.32, 12.57], [-5.65, 7.98, 12.57], [-7.49, 8.02, 15.29], [-5.65, 5.33, 15.03], [-7.43, 5.51, 17.63], [-5.58, 7.93, 18.64], [-3.76, 10.63, 7.31], [-1.88, 2.65, 7.16], [-3.77, 2.66, 9.84], [-1.88, 10.65, 9.93], [-3.76, 0.0, 12.57], [-1.88, 2.66, 12.57], [-3.81, 2.65, 15.28], [-1.84, 0.02, 15.3], [-3.84, 0.07, 17.81], [-1.72, 2.62, 17.84], [-3.76, 5.31, 7.31], [-1.88, 7.97, 7.16], [-3.77, 7.98, 9.84], [-1.88, 5.32, 9.93], [-3.76, 5.32, 12.57], [-1.88, 7.98, 12.57], [-3.83, 7.98, 15.31], [-1.85, 5.3, 15.2], [-3.86, 5.16, 17.63], [-2.11, 7.85, 18.0], [-0.0, 10.63, 7.31], [-13.17, 2.65, 7.16], [-0.0, 2.66, 9.84], [-13.17, 10.65, 9.93], [0.0, 0.0, 12.57], [-13.17, 2.66, 12.57], [-15.04, 2.67, 15.2], [-13.16, 0.01, 15.48], [-0.12, 10.44, 18.34], [-13.18, 2.76, 17.8], [-0.0, 5.31, 7.31], [-13.17, 7.97, 7.16], [-0.0, 7.98, 9.84], [-13.17, 5.32, 9.93], [0.0, 5.32, 12.57], [-13.17, 7.98, 12.57], [-0.07, 7.99, 15.28], [-13.18, 5.33, 15.34], [-0.1, 5.32, 18.02], [-13.16, 7.91, 17.82], [-10.6, 1.03, 31.24], [-0.71, 9.67, 31.24], [-13.82, 7.11, 29.76], [-2.52, 7.14, 29.76], [-0.64, 1.8, 29.78], [-13.19, 0.03, 29.78], [-0.65, 9.77, 28.23], [-10.66, 0.94, 28.24], [-13.8, 1.81, 26.72], [-12.56, 8.9, 26.72], [-0.64, 7.13, 26.7], [-3.15, 8.9, 26.7], [-10.67, 0.92, 25.15], [-0.64, 9.8, 25.15], [-13.79, 7.18, 23.56], [-2.52, 7.17, 23.59], [-0.66, 1.85, 23.7], [-13.18, 0.03, 23.7], [-0.6, 9.9, 22.0], [-10.71, 0.8, 22.0], [-13.84, 1.99, 20.83], [-12.54, 8.71, 20.86], [-0.56, 7.33, 20.53], [-3.1, 9.02, 20.59], [-0.56, 4.58, 31.24], [-5.73, 2.57, 31.24], [-3.78, 0.02, 29.76], [-7.53, 0.04, 29.76], [-5.66, 5.35, 29.78], [-3.15, 3.58, 29.78], [-5.67, 2.68, 28.23], [-0.62, 4.48, 28.24], [-3.77, 5.36, 26.72], [-2.53, 1.8, 26.72], [-5.66, 0.04, 26.7], [-8.17, 1.81, 26.7], [-0.62, 4.51, 25.13], [-5.66, 2.69, 25.16], [-3.74, 0.07, 23.62], [-7.57, 10.64, 23.6], [-5.65, 5.35, 23.65], [-3.15, 3.63, 23.66], [-5.7, 2.71, 22.08], [-0.68, 4.57, 21.98], [-3.75, 5.48, 20.69], [-2.68, 1.84, 20.76], [-5.65, 0.04, 20.61], [-8.2, 1.69, 20.6], [-5.58, 8.12, 31.24], [-10.75, 6.12, 31.24], [-8.8, 3.57, 29.76], [-12.55, 3.59, 29.76], [-10.68, 8.9, 29.78], [-8.17, 7.13, 29.78], [-10.69, 6.22, 28.23], [-5.64, 8.03, 28.24], [-8.78, 8.91, 26.72], [-7.55, 5.35, 26.72], [-10.67, 3.58, 26.7], [-13.18, 5.36, 26.7], [-5.64, 8.02, 25.16], [-10.68, 6.21, 25.14], [-8.78, 3.54, 23.59], [-12.58, 3.54, 23.57], [-10.64, 8.86, 23.7], [-8.16, 7.07, 23.67], [-10.63, 6.13, 22.0], [-5.61, 8.0, 22.08], [-8.61, 8.88, 20.78], [-7.58, 5.23, 20.69], [-10.75, 3.37, 20.53], [-13.17, 5.35, 20.6]], "relaxed_positions_A": [[-11.29, 10.63, 7.31], [-9.41, 2.65, 7.16], [-11.3, 2.66, 9.84], [-9.41, 10.65, 9.93], [-11.29, 0.0, 12.57], [-9.41, 2.66, 12.57], [-11.21, 2.7, 15.23], [-9.44, -0.01, 15.28], [-11.17, 0.18, 18.27], [-9.26, 2.81, 17.95], [-11.29, 5.31, 7.31], [-9.41, 7.97, 7.16], [-11.3, 7.98, 9.84], [-9.41, 5.32, 9.93], [-11.29, 5.32, 12.57], [-9.41, 7.98, 12.57], [-11.32, 7.97, 15.18], [-9.43, 5.38, 15.17], [-11.23, 5.35, 17.89], [-9.54, 8.0, 17.79], [-7.53, 10.63, 7.31], [-5.65, 2.65, 7.16], [-7.53, 2.66, 9.84], [-5.65, 10.65, 9.93], [-7.53, 0.0, 12.57], [-5.65, 2.66, 12.57], [-7.46, 2.68, 15.29], [-5.65, 0.01, 15.11], [-7.45, 10.65, 17.79], [-5.65, 2.77, 18.65], [-7.53, 5.31, 7.31], [-5.65, 7.97, 7.16], [-7.53, 7.98, 9.84], [-5.65, 5.32, 9.93], [-7.53, 5.32, 12.57], [-5.65, 7.98, 12.57], [-7.46, 8.01, 15.31], [-5.65, 5.33, 15.02], [-7.44, 5.4, 17.54], [-5.65, 7.91, 18.65], [-3.76, 10.63, 7.31], [-1.88, 2.65, 7.16], [-3.77, 2.66, 9.84], [-1.88, 10.65, 9.93], [-3.76, 0.0, 12.57], [-1.88, 2.66, 12.57], [-3.83, 2.65, 15.31], [-1.85, 0.03, 15.29], [-3.85, 0.02, 17.79], [-1.75, 2.67, 17.78], [-3.76, 5.31, 7.31], [-1.88, 7.97, 7.16], [-3.77, 7.98, 9.84], [-1.88, 5.32, 9.93], [-3.76, 5.32, 12.57], [-1.88, 7.98, 12.57], [-3.83, 7.98, 15.29], [-1.86, 5.28, 15.17], [-3.85, 5.26, 17.54], [-2.04, 7.87, 17.95], [-0.0, 10.63, 7.31], [-13.17, 2.65, 7.16], [-0.0, 2.66, 9.84], [-13.17, 10.65, 9.93], [0.0, 0.0, 12.57], [-13.17, 2.66, 12.57], [-15.03, 2.68, 15.18], [-13.17, 0.01, 15.43], [-0.12, 10.49, 18.27], [-13.14, 2.76, 17.77], [-0.0, 5.31, 7.31], [-13.17, 7.97, 7.16], [-0.0, 7.98, 9.84], [-13.17, 5.32, 9.93], [0.0, 5.32, 12.57], [-13.17, 7.98, 12.57], [-0.08, 7.97, 15.24], [-13.18, 5.33, 15.28], [-0.07, 5.32, 17.9], [-13.21, 7.92, 17.77], [-10.59, 1.02, 31.23], [-0.71, 9.66, 31.23], [-13.81, 7.11, 29.74], [-2.51, 7.14, 29.74], [-0.64, 1.8, 29.77], [-13.18, 0.03, 29.76], [-0.64, 9.77, 28.22], [-10.65, 0.93, 28.22], [-13.8, 1.81, 26.7], [-12.56, 8.9, 26.7], [-0.63, 7.13, 26.68], [-3.14, 8.9, 26.68], [-10.68, 0.9, 25.14], [-0.63, 9.81, 25.14], [-13.87, 7.13, 23.61], [-2.51, 7.19, 23.62], [-0.65, 1.83, 23.66], [-13.18, 0.03, 23.66], [-0.58, 9.88, 21.98], [-10.72, 0.82, 21.98], [-13.94, 1.93, 20.71], [-12.41, 8.77, 20.72], [-0.5, 7.3, 20.5], [-3.1, 8.97, 20.56], [-0.56, 4.57, 31.23], [-5.73, 2.57, 31.23], [-3.77, 0.01, 29.74], [-7.53, 0.04, 29.74], [-5.66, 5.35, 29.77], [-3.14, 3.58, 29.76], [-5.66, 2.67, 28.22], [-0.62, 4.48, 28.22], [-3.76, 5.36, 26.7], [-2.52, 1.8, 26.7], [-5.65, 0.03, 26.68], [-8.16, 1.8, 26.68], [-0.62, 4.48, 25.13], [-5.65, 2.69, 25.14], [-3.75, 0.0, 23.63], [-7.55, 10.7, 23.63], [-5.65, 5.35, 23.62], [-3.14, 3.61, 23.62], [-5.69, 2.69, 22.04], [-0.65, 4.55, 22.02], [-3.66, 5.46, 20.67], [-2.66, 1.79, 20.67], [-5.65, 0.02, 20.56], [-8.2, 1.73, 20.56], [-5.57, 8.12, 31.23], [-10.74, 6.12, 31.23], [-8.79, 3.56, 29.74], [-12.55, 3.59, 29.74], [-10.68, 8.89, 29.77], [-8.16, 7.13, 29.76], [-10.68, 6.22, 28.22], [-5.64, 8.03, 28.22], [-8.78, 8.91, 26.7], [-7.54, 5.35, 26.7], [-10.67, 3.58, 26.68], [-13.18, 5.35, 26.68], [-5.65, 8.01, 25.14], [-10.68, 6.22, 25.13], [-8.79, 3.51, 23.62], [-12.49, 3.57, 23.61], [-10.65, 8.87, 23.66], [-8.16, 7.09, 23.62], [-10.65, 6.15, 22.02], [-5.61, 8.01, 22.04], [-8.64, 8.91, 20.67], [-7.64, 5.24, 20.67], [-10.79, 3.39, 20.5], [-13.17, 5.35, 20.54]], "largest_force_eV_per_A": 0.077}, "run_times": ["structure search with the learned potential PET-MAD and D3 (152 atoms): 211 s on 16 vCPUs (AMD EPYC).", "r²SCAN+rVV10 relaxation of a slab in our DFT code, 7 runs (72 to 152 atoms): 80 to 1,686 s each on 16 vCPUs (AMD EPYC, Intel Xeon).", "r²SCAN+rVV10 single point of a slab in our DFT code, 7 runs (72 to 152 atoms): 64 to 892 s each on 16 vCPUs (AMD EPYC, Intel Xeon)."]}